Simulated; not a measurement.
{"property": "capture of carriers at a defect's level", "host": "Hf₀.₅Zr₀.₅O₂ in hafnia's polar orthorhombic form, with Hf and Zr in alternate (001) planes", "formula": "HfZrO4", "space_group": "Pc", "defect": "Ga on a site of Hf next to an interstitial H", "symbol": "Ga_Hf–H_i", "level": "(-1/-2)", "series": ["Capture at the levels of Ga_Hf–H_i in Hf₀.₅Zr₀.₅O₂ in hafnia's polar orthorhombic form, with Hf and Zr in alternate (001) planes", "Capture at the (-1/-2) level of Ga_Hf in Hf₀.₅Zr₀.₅O₂ in hafnia's polar orthorhombic form, with Hf and Zr in alternate (001) planes, alone and with a neighbouring defect", "Capture at the (-1/-2) level of H_i in Hf₀.₅Zr₀.₅O₂ in hafnia's polar orthorhombic form, with Hf and Zr in alternate (001) planes, alone and with a neighbouring defect"], "method": "Every value is calculated by DFT, and not measured, in our plane-wave PAW DFT code. Each is under its method's name: the screened hybrid HSE06; DD-r²SCAN, which is r²SCAN with a share of 1/ε∞ = 0.205 of unscreened exact exchange; the middle-range hybrid HISS; or plain r²SCAN, whose gap is too narrow. The cell has 144 sites, on r²SCAN's lattice, with one mean-value k-point and smooth cutoffs centred on 510 eV (HSE06 and HISS) and 540 eV (DD-r²SCAN and r²SCAN). Each charge's start came from a search of many sites, shapes and spins in r²SCAN and HSE06, on an earlier build. HSE06 relaxed those starts. To find two states that a downhill path joins, one charge's structure is then given the other charge and relaxed. Each method relaxed both states at those spins, and followed each along the line through the minima, with closed shells kept unpolarised. Lower electronic states were searched for at both minima's structures, and not at the other points. The points take a looser SCF tolerance than the default, which moved a test's energy by under 0.2 meV. Where the carrier leaves its orbital on the defect, the difference of the two curves is extended as a straight line. Levels have Kumagai and Oba's correction (Phys. Rev. B 89, 195205), and count from that method's own band edges. The ions beyond the cell are added, as a second vibration that a point charge displaces, to the relaxation energies, Huang–Rhys factors, light, barriers and cross-sections. Cross-sections follow Alkauskas, Yan and Van de Walle (Phys. Rev. B 90, 075202), on each method's anharmonic curves. All take HSE06's electron–phonon coupling with the bands within 26 meV of the edge, uncorrected for the cell's charge, and a point charge's Sommerfeld factor at HSE06's harmonic mean mass. That analysis is by our own code. There is no spin–orbit coupling, dispersion term, vibrational entropy or narrowing of the gap by vibrations.", "lab_check": {"result": "This kind missed most of the marks that were set before it was compared with measurements. Only its levels passed. The figures are HSE06's, mostly for Si, Ge and GaN, and no gate oxide or silicon nitride was checked.", "levels": "Passed in HSE06 and DD-r²SCAN, and missed in the other two. 55 of 57 were found, and missed by 0.13 eV on average (10% of the gap), and by up to 0.67. DD-r²SCAN's missed by 0.13, HISS's by 0.18 and r²SCAN's by 0.28. Differences within a host missed by 0.14 eV, which is 90% of their mean size, though those over 0.2 eV had the right sign in 93% of pairs. The only three in oxides (Ga₂O₃ and ZnO) were all about 0.4 eV too shallow (34 to 71% of their depth). HSE06's gaps of GaN and AlN are 8% too narrow, and the other hybrids' 5 to 16% too wide. Oxides' gaps may be further off.", "relaxation_energies": "Missed. 20 were too large by 0.17 eV on average (53% of the measured mean), as an offset and not a factor, and the other hybrids' were larger still. In GaN about 0.07 eV of that comes from how the measured ones are defined. Changes within a host were good to 28%, and those over 0.1 eV had the right sign in 96% of pairs. Ten phonon energies were 37% too low, largely as they leave out the ions beyond the cell.", "light": "Missed. All 16 energies were too low, by 0.45 eV on average (17%; DD-r²SCAN's missed by 12% and HISS's by 11%) and by up to 1.3 in ZnO, though changes over 0.2 eV within a host all had the right sign. Ten widths in GaN were within 11% on average, but their order was unreliable.", "cross_sections": "Missed badly. 30 of 44 got a value. The 16 that release under three times their relaxation energy were off by a median factor of 10, and by up to 10⁵. The other 14 were off by a median factor of about 6,000, and by up to 10¹⁰ or more, nearly all too low, as were all 7 at attractive centres.", "barriers": "Missed. The cross-sections' own had a value for only 11, which missed by 0.02 eV on average, or as much as their size. Of the 16 classical barriers on the curves, 8 were under 0.1 eV, and the rest were 0.12 to 2.3 eV. So a high barrier or a small cross-section here doesn't show that the real capture is slow."}, "known_error": "A random sample, of 69 levels of 25 defects, was repeated in HSE06 in a cell about twice as large, at one k-point. In gaps over 2 eV the levels moved by 0.3% of the gap on average, the relaxation energies by 1.5% of their mean and the barriers by 5% of theirs. In narrower gaps those were 1.3%, 7% and 27%, the last mostly in a few cases. Cross-sections typically moved under twofold, but at worst by over 10⁵ (in Ge). By the later, fuller set of those repeats, about one in nine distances between the minima, and one in seven Huang–Rhys factors, moved by 10% or more. Searching 26 crossings in all coordinates changed their barriers by about 20% of their mean, and lowered 5 by over 0.1 eV. In a small cell, VASP's HSE06 repeated 172 sums of the two relaxation energies to 0.3% of their mean in the wider gaps, and to 0.5% in the narrower. In one more it ended in another electronic state, and was 55% higher. A barrier that rests on an extended curve is rough. Searching 61 defects again, with three times the random moves, found a lower state at 7 of their 183 stable charges (4%).", "definitions": "Q is the mass-weighted distance along the straight line from the higher charge's minimum (x = 0) to the lower's (x = 1). A charge's relaxation energy is its energy at the other's structure above its own minimum. Its phonon energy is from the cell's curvature along Q about that minimum, and its Huang–Rhys factor counts the phonons in its relaxation. A barrier on the curves is the least classical energy at which the two states meet, with the carrier at its band's edge. Tunnelling or a crossing off the line can make a real activation energy far lower, and a repulsive centre's field adds to it. Marcus's is (released − λ)²/4λ, for the mean relaxation energy λ, where the two are within twofold. A capture is inverted if it releases more than the final charge's relaxation energy. Light's energies are vertical ones, between the level and that band's edge. They're given where they lie in the gap and both charges keep the carrier on the defect, and don't show that it glows. A width is at half height, for a Gaussian. It takes one vibration along the line for all those in the cell, and so is narrower than they would give wherever soft and stiff ones both take part. A cross-section is for direct capture by many phonons alone, into one final structure, and is the coefficient over √(3kT/m), with the density-of-states mass. It leaves out capture through excited or hydrogen-like states, other vibrations, Auger capture and light, so a real one can be far larger. The carrier is taken to be in its band, though many oxides trap holes by themselves. A host's atom between the sites, with an empty site beside it, has sometimes just swung aside by about 1 Å, with its bonds whole. A small v is a vacancy.", "notes_with_values_in_HSE06_unless_they_name_another_method": ["In this host HSE06 traps a hole with no defect, about 0.35 eV from its band's edge. So a defect binds one only by as much as its level is deeper than that.", "Some of these results are doubtful; see the notes after them."], "band_gap_eV": {"HSE06": 5.62, "DD-r²SCAN": 6.33, "HISS": 6.49, "r²SCAN": 4.47}, "level_above_valence_band_eV": {"HSE06": 3.42, "DD-r²SCAN": 3.74, "HISS": 4.02, "r²SCAN": 2.57}, "distance_between_the_minima_u½Å": {"HSE06": 5.21, "DD-r²SCAN": 5.25, "HISS": 4.87, "r²SCAN": 5.24}, "longest_move_of_an_atom_Å": {"HSE06": 1.02, "DD-r²SCAN": 1.0, "HISS": 0.95, "r²SCAN": 1.02}, "part_of_each_relaxation_energy_from_ions_beyond_the_cell_eV": 0.29, "states": [{"charge": -1, "net_spin_μB": 1, "structure_in_HSE06": "One H lies between the sites, with 1 O at 1.02 Å. One Ga lies 0.55 Å from a 7-fold site of Hf, with 3 O at 1.87 to 1.99 Å and 1 H at 1.90 Å. Those two atoms are 1.90 Å apart.", "relaxation_energy_eV": {"HSE06": 2.42, "DD-r²SCAN": 2.44, "HISS": 2.69, "r²SCAN": 2.04}, "phonon_energy_meV": {"HSE06": 51, "DD-r²SCAN": 52, "HISS": 58, "r²SCAN": 48}, "Huang_Rhys_factor": {"HSE06": 45.0, "DD-r²SCAN": 45.0, "HISS": 45.0, "r²SCAN": 40.0}}, {"charge": -2, "net_spin_μB": 0, "structure_in_HSE06": "One H lies between the sites, with 1 Ga at 1.55 Å, 4 O at 2.11 to 2.48 Å and 1 Zr at 2.18 Å. One Ga lies 0.32 Å from a 7-fold site of Hf, with 1 H at 1.55 Å and 5 O at 1.90 to 2.31 Å. Those two atoms are 1.55 Å apart.", "relaxation_energy_eV": {"HSE06": 2.3, "DD-r²SCAN": 2.52, "HISS": 2.64, "r²SCAN": 2.18}, "phonon_energy_meV": {"HSE06": 32, "DD-r²SCAN": 33, "HISS": 34, "r²SCAN": 33}, "Huang_Rhys_factor": {"HSE06": 65.0, "DD-r²SCAN": 71.0, "HISS": 72.0, "r²SCAN": 62.0}}], "electron_capture": {"reaction": "Ga_Hf–H_i(-1) + e⁻ → Ga_Hf–H_i(-2)", "centre": "repulsive", "energy_released_eV": {"HSE06": 2.19, "DD-r²SCAN": 2.59, "HISS": 2.48, "r²SCAN": 1.9}, "barrier_on_the_curves_eV": {"HSE06": 0.01, "DD-r²SCAN": 0.0, "HISS": 0.01, "r²SCAN": 0.04}, "Marcus's_barrier_eV": {"HSE06": 0.0, "DD-r²SCAN": 0.0, "HISS": 0.0, "r²SCAN": 0.01}, "emitted_light_eV": {"DD-r²SCAN": 0.07}, "absorbed_light_that_frees_the_carrier_eV": {"HSE06": 4.62, "DD-r²SCAN": 5.03, "HISS": 5.16, "r²SCAN": 3.95}, "direct_multiphonon_cross_section_at_300_K_cm²": {"HSE06": 1.2e-14, "DD-r²SCAN": 1.2e-14, "HISS": 8.6e-15, "r²SCAN": 4.8e-15}, "its_range_among_the_hybrids_in_decades": 0.1, "in_HSE06": {"coupling_eV_per_u½Å": 0.096, "coupling_taken_at": "Ga_Hf–H_i(-2)", "Sommerfeld_factor_at_300_K": 0.015, "coefficient_at_300_K_cm³_per_s": 1.1e-07, "cross_section_cm²": {"150 K": 4e-15, "450 K": 1.9e-14}, "its_activation_energy_near_300_K_eV": 0.03}}, "hole_capture": {"reaction": "Ga_Hf–H_i(-2) + h⁺ → Ga_Hf–H_i(-1)", "centre": "attractive", "energy_released_eV": {"HSE06": 3.42, "DD-r²SCAN": 3.74, "HISS": 4.02, "r²SCAN": 2.57}, "barrier_on_the_curves_eV": {"HSE06": "not found, as the level stops moving", "DD-r²SCAN": "not found, as the level stops moving", "HISS": "not found, as the level stops moving"}, "Marcus's_barrier_eV": {"HSE06": 0.12, "DD-r²SCAN": 0.16, "HISS": 0.17, "r²SCAN": 0.02}, "emitted_light_eV": {"HSE06": 1.0, "DD-r²SCAN": 1.3, "HISS": 1.33, "r²SCAN": 0.52}, "its_width_at_0_K_eV": {"HSE06": 0.44, "DD-r²SCAN": 0.45, "HISS": 0.48, "r²SCAN": 0.42}, "absorbed_light_that_frees_the_carrier_eV": {"DD-r²SCAN": 6.26}, "doubts_on_the_cross_section": "An attractive centre often captures much faster through its hydrogen-like states.", "direct_multiphonon_cross_section_at_300_K_cm²": {"r²SCAN": 1.6e-14}, "in_HSE06": {"coupling_eV_per_u½Å": 0.014, "coupling_taken_at": "Ga_Hf–H_i(-1)", "Sommerfeld_factor_at_300_K": 18.0}}, "agreement_between_methods": {"the_level_lies": {"in the gap's upper half": "HSE06, DD-r²SCAN, HISS and r²SCAN"}, "the_electron's_capture_is": {"not inverted": "HSE06, HISS and r²SCAN", "inverted": "DD-r²SCAN"}, "the_hole's_capture_is": {"inverted": "HSE06, DD-r²SCAN, HISS and r²SCAN"}, "range_of_λ_among_the_hybrids_as_percent_of_its_mean": 12}, "atoms_in_HSE06": {"orbital_that_takes_the_carrier": "By Löwdin's projections at x = 0.44 and one k-point, which can make like atoms differ, it has 25% on Ga1 (mostly s), 22% on O1 (mostly p) and 20% on H1 (mostly s), and 1% on the half of the atoms that is furthest from the defect.", "bonds_and_near_distances_that_change_most_Å_from_-1_to_-2": ["O1–H1 1.018 → 2.113", "Hf1–H1 2.556 → 3.525", "Zr1–H1 2.570 → 2.185", "H1–Ga1 1.904 → 1.549", "O6–Ga1 2.469 → 2.154", "O5–Ga1 2.599 → 2.312"], "columns": "atom | place at x = 0, in Å from the defect's middle | move to x = 1, in Å | moments at x = 0 and 1, in μB | Bader charges likewise", "nearest_atoms": ["H1 | 0.45 -0.68 -0.50 | -0.73 0.51 -0.50 | 0.09 0.00 | 0.46 -0.44", "Ga1 | -0.45 0.68 0.50 | 0.23 -0.09 -0.15 | 0.39 0.00 | 1.52 1.84", "O1 | 0.98 -1.22 -1.17 | 0.34 -0.27 -0.21 | 0.09 0.00 | -1.31 -1.34", "O2 | -1.11 2.12 -0.50 | 0.03 0.01 0.03 | 0.06 0.00 | -1.35 -1.37", "O3 | 0.32 1.36 2.10 | -0.01 -0.01 -0.09 | 0.03 0.00 | -1.36 -1.36", "O4 | -1.64 -0.61 1.43 | 0.02 0.02 -0.08 | 0.06 0.00 | -1.37 -1.38", "O5 | 1.13 -1.12 1.51 | -0.07 0.09 -0.13 | 0.03 0.00 | -1.36 -1.37", "O6 | 1.59 1.41 -0.68 | 0.01 -0.09 0.13 | 0.04 0.00 | -1.34 -1.37", "O7 | -1.91 -0.81 -1.23 | -0.27 -0.21 -0.10 | 0.02 0.00 | -1.35 -1.32", "Hf1 | 2.49 -2.05 0.20 | 0.00 0.02 -0.05 | 0.02 0.00 | 2.77 2.76", "Zr1 | -0.60 -2.04 -2.41 | 0.08 0.09 0.16 | 0.02 0.00 | 2.74 2.72", "Zr2 | 2.11 0.38 -2.35 | -0.03 -0.09 0.05 | 0.02 0.00 | 2.74 2.75", "O8 | -2.30 2.04 1.97 | -0.04 0.04 0.03 | 0.00 0.00 | -1.38 -1.36"]}, "curves_in_HSE06": {"columns": "x | Q in u½Å | the cell's energy in eV above its own minimum, of Ga_Hf–H_i(-1) | of Ga_Hf–H_i(-2). Brackets mark a point that the curve leaves out, as one charge's electrons are changing their state there or before it, and a dash one that wasn't obtained.", "points": ["-0.62 | -3.25 | 2.222 | (4.811)", "-0.37 | -1.91 | 1.280 | (3.823)", "-0.23 | -1.21 | 0.588 | 3.024", "-0.14 | -0.72 | 0.207 | 2.514", "0.00 | 0.00 | 0.000 | 2.013", "0.11 | 0.58 | 0.101 | 1.762", "0.22 | 1.16 | 0.326 | 1.533", "0.33 | 1.74 | 0.586 | 1.259", "0.44 | 2.32 | 0.846 | 0.945", "0.56 | 2.90 | 1.103 | 0.634", "0.67 | 3.48 | 1.363 | 0.366", "0.78 | 4.06 | 1.625 | 0.165", "0.89 | 4.63 | 1.884 | 0.042", "1.00 | 5.21 | 2.135 | 0.000", "1.20 | 6.28 | 2.595 | 0.146", "1.41 | 7.36 | 3.154 | 0.616", "1.61 | 8.40 | 3.904 | 1.411", "1.82 | 9.48 | (4.974) | 2.596"]}, "host_crystal": {"primitive_cell_Å": ["0.0000 5.0511 0.0000", "-0.0077 0.0000 5.0781", "5.2654 0.0000 -0.0080"], "supercell_matrix": [[-2, 1, -1], [1, -2, -1], [-1, -2, 1]], "nearest_image_Å": 12.5, "means_over_directions_in_r²SCAN": {"optical_permittivity": 4.88, "static_permittivity": 23.6, "mean_longitudinal_optical_phonon_meV": 83}, "masses_of_one_band_and_valley_in_HSE06": {"electron": {"density_of_states": 1.8, "harmonic_mean": 1.8}, "hole": {"density_of_states": 2.5, "harmonic_mean": 1.7}}}, "notes_on_the_results": {"notes_with_values_in_HSE06_unless_they_name_another_method": ["Ga_Hf–H_i(-1) is never the lowest charge (a negative U), by at least 0.90 eV: 0 and -2 are equal at 4.31 eV from the valence band's edge.", "When the lowest Ga_Hf–H_i(-2) was given a hole, it relaxed to a state 0.26 eV above the lowest Ga_Hf–H_i(-1).", "In HSE06, DD-r²SCAN and HISS the level stops moving along the line before it reaches the valence band. An excited state, which an extended curve may follow, or other motions could still take it there, so this doesn't show that holes are captured slowly.", "In HSE06, DD-r²SCAN, HISS and r²SCAN an atom moves by over 0.6 Å, so one straight vibration describes the change only roughly.", "In DD-r²SCAN the carrier moves to other atoms on the way to the valence band, and the curves follow it. Its first orbital might still reach the band."]}, "run_times": ["HSE06 relaxation and search for lower electronic states in our DFT code, 4 runs (145 atoms): 28 to 46 s each on one H100.", "HSE06 in our DFT code: both charges' relaxations, the points of both curves, and the searches for lower electronic states (145 atoms): 258 s on one H100.", "HSE06 relaxation of the perfect supercell, and band edges in the primitive cell, in our DFT code (144 atoms): 24 s on one H200.", "HSE06 electron–phonon couplings with the band edges in our DFT code (145 atoms): 137 s on one H100.", "DD-r²SCAN in our DFT code: both charges' relaxations, the points of both curves, and the searches for lower electronic states (145 atoms): 308 s on one H100.", "DD-r²SCAN relaxation of the perfect supercell, and band edges in the primitive cell, in our DFT code (144 atoms): 24 s on one H200.", "HISS in our DFT code: both charges' relaxations, the points of both curves, and the searches for lower electronic states (145 atoms): 531 s on one H100.", "HISS relaxation of the perfect supercell, and band edges in the primitive cell, in our DFT code (144 atoms): 34 s on one H200.", "r²SCAN in our DFT code: both charges' relaxations, the points of both curves, and the searches for lower electronic states (145 atoms): 1,448 s on 32 vCPUs (AMD EPYC 9755).", "r²SCAN relaxation of the perfect supercell, and band edges in the primitive cell, in our DFT code (144 atoms): 17 s on 32 vCPUs (AMD EPYC)."]}